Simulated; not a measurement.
{"formula": "Sr11LaFe6Mo6O36", "space_group": "P1", "property": "refractive index and optical absorption", "method": {"name": "r²SCAN+U by independent particles, moved to HSE06's gap, without excitons, local fields, phonons or spin–orbit coupling", "program": "dft", "known_error": "We have no test on magnets, and in our tests on 54 other crystals with direct gaps over 1.2 eV, it missed the refractive index measured below the gap by 3% on average."}, "notes": ["In a magnet one shift for all transitions is crude, and those within an ion's own shell, which colour many such crystals, are missing. r²SCAN+U misplaces the f levels of La, so the transitions from or to them are unreliable.", "The onsets share the error of HSE06's gap. In our tests on 44 magnetic insulators of 3d metals, HSE06 missed the measured gap, mostly an edge of absorption, by 0.7 eV on average, and was usually too wide.", "Coordinates of k are in the reciprocal axes of the conventional cell.", "The remaining notes are on the crystal's structure and ground state.", "The gap in r²SCAN+U may be too narrow, but a U on Mo or W can also open a gap in a crystal that is really a metal.", "r²SCAN+U can choose the wrong magnetic order, or give one to a crystal that really has none."], "caution": "Some of these results are doubtful; see the notes after them.", "values": {"refractive_index_at_long_wavelengths": 2.52, "electronic_permittivity": 6.33, "refractive_index_at_589_nm": 2.17, "refractive_index_at_589_nm_by_polarisation": {"at 39° from a": 2.04, "at 28° from c": 2.1, "at 44° from b": 2.37}, "birefringence_at_long_wavelengths": 0.077, "birefringence_at_589_nm": 0.332, "abbe_number": null, "onset_of_direct_absorption_at_1_per_μm_eV": 1.35, "onset_above_band_gap_eV": 0.61, "onset_of_direct_absorption_at_10_per_μm_eV": 1.56, "direct_absorption_at_589_nm_per_μm": 13, "efficiency_of_an_ideal_solar_cell_0.5_μm_thick_by_direct_absorption_percent": 15.0}, "structure": {"cell": {"a": 5.589, "b": 9.674, "c": 14.798, "alpha": 77.81, "beta": 79.17, "gamma": 73.78}, "sites": [["Sr", "1a", 0, 0, 0], ["Sr", "1a", -0.003, 0.2489, 0.7525], ["Sr", "1a", 0.3246, 0.7528, 0.5827], ["Sr", "1a", 0.3258, 1.0004, 0.3317], ["Sr", "1a", 0.3333, 0.4935, 0.8318], ["Sr", "1a", 0.3328, 0.2408, 0.0805], ["Sr", "1a", 0.6505, 0.7626, 0.9169], ["Sr", "1a", 0.6607, 0.4957, 0.1697], ["Sr", "1a", 0.6541, 0.2553, 0.413], ["Sr", "1a", 0.9947, 0.7538, 0.2502], ["Sr", "1a", 0.9985, 0.5021, 0.4972], ["La", "1a", 0.6576, 0.0032, 0.6748], ["Fe", "1a", 0.1585, 0.8819, 0.7927], ["Fe", "1a", 0.1616, 0.3778, 0.2929], ["Fe", "1a", 0.4901, 0.3736, 0.6277], ["Fe", "1a", 0.4952, 0.874, 0.121], ["Fe", "1a", 0.497, 0.1257, 0.8743], ["Fe", "1a", 0.8312, 0.8755, 0.4579], ["Mo", "1a", 0.1574, 0.6255, 0.0429], ["Mo", "1a", 0.1561, 0.1271, 0.5393], ["Mo", "1a", 0.497, 0.6273, 0.3752], ["Mo", "1a", 0.8259, 0.1237, 0.2106], ["Mo", "1a", 0.8273, 0.6282, 0.7067], ["Mo", "1a", 0.8278, 0.3741, 0.9571], ["O", "1a", 0.0068, 0.2254, 0.2589], ["O", "1a", 0.0191, 0.7189, 0.758], ["O", "1a", 0.1504, 0.9862, 0.1702], ["O", "1a", 0.1503, 0.4944, 0.6575], ["O", "1a", 0.1783, 0.2657, 0.4216], ["O", "1a", 0.1771, 0.7577, 0.9262], ["O", "1a", 0.1231, 0.9867, 0.6605], ["O", "1a", 0.1388, 0.4894, 0.1566], ["O", "1a", 0.1835, 0.7649, 0.4234], ["O", "1a", 0.1773, 0.2687, 0.9186], ["O", "1a", 0.2979, 0.5283, 0.3232], ["O", "1a", 0.3056, 0.0235, 0.8206], ["O", "1a", 0.3636, 0.7186, 0.0944], ["O", "1a", 0.3776, 0.2174, 0.5926], ["O", "1a", 0.4543, 0.9944, 0.4988], ["O", "1a", 0.4714, 0.4852, 0.9949], ["O", "1a", 0.5176, 0.7586, 0.2606], ["O", "1a", 0.4727, 0.9875, -0.0018], ["O", "1a", 0.4859, 0.4907, 0.4896], ["O", "1a", 0.5265, 0.261, 0.7508], ["O", "1a", 0.5018, 0.2611, 0.2516], ["O", "1a", 0.511, 0.767, 0.7514], ["O", "1a", 0.6433, 0.0234, 0.1623], ["O", "1a", 0.6444, 0.5328, 0.654], ["O", "1a", 0.6919, 0.7259, 0.4288], ["O", "1a", 0.6975, 0.2246, 0.9265], ["O", "1a", 0.8107, 0.9841, 0.8263], ["O", "1a", 0.8107, 0.4893, 0.3273], ["O", "1a", 0.8355, 0.7778, 0.5916], ["O", "1a", 0.7999, 0.9898, 0.3313], ["O", "1a", 0.8047, 0.4877, 0.8238], ["O", "1a", 0.8524, 0.2576, 0.0896], ["O", "1a", 0.8518, 0.7636, 0.0908], ["O", "1a", 0.8647, 0.2637, 0.5869], ["O", "1a", 0.944, 0.0354, 0.4924], ["O", "1a", 0.9525, 0.5295, -0.0092]], "relaxed_in": "r²SCAN+U (U = 2.5 eV on Fe and 2.7 eV on Mo)", "starting_structure": "a calculated one from the Materials Project"}, "ground_state": {"method": "r²SCAN+U", "program": "dft", "energy_above_hull_meV_per_atom": 5, "magnetic_order": "ferrimagnetic"}, "notes_on_the_results": {"notes": ["Every transition is moved up by 0.26 eV, which makes the least direct gap 1.03 eV, as in HSE06. The band gap in HSE06 is 0.75 eV, and without phonons nothing is absorbed between the two.", "The transition across r²SCAN+U's least direct gap, at the zone-boundary point k = (0, 0.5, 0.5), is forbidden or nearly so: its Kane energy 2|p|²/m is under 0.01 eV. The first transition at that point whose mean Kane energy is 1 eV or more lies 2.45 eV higher.", "Direct absorption that is under 1 per μm, but can still matter in a thick piece, begins at the least direct gap of 1.03 eV.", "Some polarisation reaches 1 per μm at 1.34 eV, and at 1.44 eV all of them do, a spread of 0.10 eV. The first polarisation lies at 45° from c and the last at 37° from a, 88° apart.", "Up to 8 eV, the mean ε₂, smoothed by 0.1 eV, has peaks of 5.2 at 1.7 eV and 5.3 at 4.4 eV.", "Light of 589 nm lies above the direct gap, so the index there is the real part of a complex one, which we haven't tested and which can change fast with the wavelength. The mean index doesn't rise from 656 nm to 486, where it is 2.18 and 2.15, so it has no Abbe number.", "Sunlight (AM1.5G) offers 58.0 mA/cm² above the band gap of 0.75 eV, of which a film 500 nm thick on a mirror, with no reflection at its front, absorbs 35.9 by direct transitions. With only the radiative loss of a perfect absorber with that gap, a film's efficiency would be 15.0%.", "HSE06 can hold up moments and open a false gap in a compound of a 4d or 5d metal that is really a metal, as many ruthenates and molybdates are."]}, "run_times": {"this_property": ["HSE06 single point with band energies, 2 runs (60 atoms, 8 k-points, bands at 5 k-points, spin-polarised): 4.0 to 5.0 min each on 32 vCPUs (AMD EPYC).", "PBEsol+U single point, 2 runs (60 atoms, 6 k-points, spin-polarised): 41 to 48 s each on 4 vCPUs (AMD EPYC).", "PBEsol+U search for the lowest filling of the orbitals (60 atoms, 6 k-points, spin-polarised, light settings): 7.2 min on 16 vCPUs (Intel Xeon 6975P-C).", "r²SCAN+U single point with independent-particle optics (60 atoms, 64 k-points, 555 bands, k·p interpolation between the k-points, spin-polarised): 26 min on 16 vCPUs (Intel Xeon).", "r²SCAN+U single point with independent-particle optics (60 atoms, 64 k-points, 1 k-point for the optics, 202 empty bands, spin-polarised): 20 min on 16 vCPUs (AMD EPYC).", "Together these used 19 vCPU-hours."]}}